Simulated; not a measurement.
{"material": "amorphous SiO₂/largely crystalline HfO₂ with an oxide layer of 75% Dy and 25% Zr", "family": "dipole layers between amorphous silica and largely crystalline hafnia", "design": {"dopant": "Dy", "codopant": "Zr", "share": 25}, "added_cations_1e14_per_cm2": {"Dy": 5.44, "Zr": 1.81}, "method": "Learned potentials made this structure. NEP89 quenched the two films, and PET-MAD relaxed them, and then, with every mass set to 25 u, melted the middle of the stack at 5000 K, held it at 3200 K for 4.5 ps, cooled it to 1400 K in 9 ps and then to 100 K, and relaxed it. r²SCAN in our DFT code at 500 eV (PAW, Γ point, dipole correction) then relaxed it for up to 12 steps, towards 0.12 eV/Å. Atoms tagged 0 stayed where the potentials put them, and those tagged 2 moved as one body. The undoped stacks' and crystalline oxides' values were calculated beforehand in our DFT code, with the same PAW files. A threshold shift is the vacuum step of a blank, which is the same stack with a layer of HfO₂, less this stack's. The learned potential is poor for open 4f shells, so it melted Y in place of Dy, and only the DFT relaxation tells the two apart. There Dy is trivalent, with its 4f electrons held in the core, so their levels are left out of the gap.", "check_against_measurements": "This method missed its check: for six elements, differences between mean shifts were 0.32 V off, where 0.25 was allowed and predicting no change gives 0.44. That supports a large change's direction, and not its size. The other quantities are unchecked. Measured with Dy alone, in other stacks: about −0.25 V from a 1 nm cap, of which an unknown share reached the interface (Van Elshocht et al., Journal of Vacuum Science and Technology B 27, 209, 2009). No measured shift was compared for Zr.", "limits": "There is no silicon channel, gate metal or fixed charge, and the layer was put at the interface by hand. The potentials have no explicit long-range electrostatics. PET-MAD's energies favour large dipoles more than r²SCAN's do, so it probably exaggerates differences between layers. The slab's free faces can set its gap. The melt's height is fixed by an assumed volume for each oxide, which the added thickness mostly repeats.", "note": "This is one small glass. Its step scatters from glass to glass by 0.6 to 1.2 V, depending on the layer, so only the mean of many is a prediction. A state's shares are as our DFT code divides it among the atoms, and another division would give other shares.", "caution": "Some of these results are doubtful; see the notes after them.", "zero_of_the_shifts": "The blank only adds HfO₂ to HfO₂, which should shift nothing, yet its vacuum step lies 0.26 ± 0.05 V from that of the stack with no layer, for an unknown cause. So the zero of these shifts is unsure by about that much, and those from the blank were mostly more negative than the measured ones.", "threshold_shift_of_all_cells_V": {"mean": -0.361, "standard_error": 0.074, "cells": 127, "mean_from_the_stack_with_no_layer": -0.1}, "r2SCAN": {"vacuum_step_hafnia_less_silica_eV": -0.324, "slab_gap_eV": 4.19, "highest_filled_state_shares": {"Si": 0.0, "O": 0.96, "Hf": 0.04, "Zr": 0.0, "Dy": 0.0}, "lowest_empty_state_shares": {"Si": 0.0, "O": 0.47, "Hf": 0.48, "Zr": 0.02, "Dy": 0.03}, "threshold_shift_V": -1.081, "largest_force_left_eV_per_angstrom": 0.281, "dopants": {"Dy": {"effective_coordination_number": 5.58, "oxygen_bond_angstrom": 2.279, "share_of_its_oxygens_on_Si": 0.28, "share_of_its_oxygens_on_Hf": 0.66}, "Zr": {"effective_coordination_number": 4.82, "oxygen_bond_angstrom": 2.057, "share_of_its_oxygens_on_Si": 0.45, "share_of_its_oxygens_on_Hf": 0.45}}, "Si_O_Si_bridges": 42, "oxygens_on_one_Si": 12, "O_O_bonds": 0}, "structure_from_the_learned_potentials": {"cell_angstrom": [10.5, 10.5, 29.0], "elements": "Si O Si O O Si Si O Si O O O O Si O Si O O O O Si O Si O O Si Si Si O O O O Si O O Si O O O Si O O O Si O Si O O O O O O O Si Si O O O O O O O Si Si Si O Si O O Si O O O Hf O O O Hf Hf O Hf O O O O O O O O O O Hf O O O Hf O O O Hf O O O O O Hf O O O Hf O Hf O Hf Hf O Hf O O O O O Hf Hf O Hf Hf O O O Hf O Hf Hf O O Hf O O O Hf O Hf Hf Zr O O O Dy Dy O O Zr Dy Dy O O O O O O Dy Dy O O", "tags": "000011000110111111111010000111101010110101001101010011001110000000001100122111212212122122211111112122112221221221221211122211112212211221222111111111111111111111111", "positions_angstrom": [[4.75, 7.036, 8.558], [2.42, 5.132, 5.812], [0.911, 1.338, 6.077], [9.968, 1.146, 5.308], [8.129, 0.903, 11.998], [7.441, 5.751, 9.234], [4.015, 5.354, 6.19], [6.361, 6.863, 8.768], [9.177, 10.267, 5.741], [10.293, 8.286, 9.705], [5.372, 1.033, 11.783], [8.077, 5.046, 7.911], [10.379, 3.122, 13.39], [4.084, 0.725, 10.837], [6.816, 4.753, 10.329], [5.03, 8.839, 14.915], [0.94, 3.674, 10.402], [9.877, 7.807, 14.816], [4.507, 0.748, 9.274], [2.218, 8.654, 9.321], [1.754, 4.675, 9.327], [4.184, 5.686, 7.799], [3.082, 8.342, 10.653], [8.884, 2.545, 8.023], [4.571, 6.675, 5.402], [6.017, 2.934, 6.165], [1.333, 4.062, 6.406], [6.819, 1.668, 11.38], [2.38, 7.603, 11.902], [8.314, 9.044, 10.934], [3.574, 9.763, 11.249], [9.097, 10.41, 7.381], [2.357, 3.314, 11.182], [2.568, 8.235, 5.421], [4.561, 2.259, 14.794], [8.727, 3.839, 7.05], [4.109, 10.105, 15.442], [6.932, 1.441, 9.761], [7.56, 3.459, 5.96], [9.259, 7.714, 10.809], [10.188, 4.301, 6.413], [6.905, 3.06, 12.154], [1.618, 2.688, 5.571], [0.97, 7.788, 8.774], [1.255, 6.185, 9.052], [9.15, 10.423, 11.144], [4.386, 8.223, 7.498], [2.909, 1.822, 11.036], [6.209, 0.022, 7.417], [9.675, 0.694, 9.815], [0.701, 8.116, 7.239], [10.209, 9.089, 5.221], [10.313, 10.225, 12.246], [1.172, 3.926, 13.839], [6.171, 10.5, 5.787], [0.667, 1.459, 7.677], [8.603, 6.472, 10.068], [3.119, 4.512, 10.3], [4.234, 7.348, 10.063], [5.818, 1.536, 5.326], [7.659, 10.104, 5.211], [1.819, 3.884, 7.927], [4.148, 8.184, 5.875], [5.887, 1.155, 8.527], [1.2, 8.951, 5.935], [4.926, 4.071, 5.773], [9.696, 1.158, 8.267], [5.078, 9.391, 5.286], [7.962, 5.38, 12.848], [6.772, 4.686, 11.984], [1.77, 10.483, 5.947], [5.759, 2.565, 7.736], [7.235, 7.774, 20.113], [4.288, 2.459, 23.364], [0.288, 9.462, 21.776], [4.27, 6.686, 18.193], [4.895, 9.348, 18.853], [3.672, 3.412, 16.129], [6.954, 7.708, 22.262], [1.546, 6.376, 17.308], [4.291, 5.957, 23.363], [3.145, 0.709, 23.786], [10.057, 2.538, 17.464], [5.587, 7.707, 23.734], [6.15, 0.715, 16.999], [0.29, 5.961, 21.776], [5.539, 9.461, 21.778], [1.597, 3.473, 15.345], [0.335, 4.208, 23.731], [8.064, 2.458, 21.973], [8.067, 5.959, 21.971], [2.216, 10.498, 16.12], [9.709, 7.764, 19.126], [1.951, 8.376, 15.529], [2.468, 3.986, 17.807], [2.85, 2.376, 19.296], [7.15, 0.439, 20.204], [7.556, 2.382, 18.308], [8.395, 4.209, 23.784], [0.431, 4.288, 17.068], [5.536, 2.46, 21.777], [3.147, 7.71, 23.785], [1.927, 3.962, 20.204], [7.755, 9.363, 17.98], [0.285, 2.458, 21.773], [9.54, 2.458, 23.361], [3.144, 4.209, 23.789], [7.201, 6.02, 18.234], [5.586, 4.208, 23.734], [9.543, 9.458, 23.364], [1.687, 0.793, 20.044], [9.539, 5.958, 23.361], [0.338, 0.71, 23.733], [6.431, 4.02, 18.34], [1.703, 4.209, 22.26], [2.817, 9.46, 21.974], [2.894, 9.619, 19.608], [5.539, 5.958, 21.776], [1.352, 0.256, 14.338], [2.133, 7.834, 20.171], [10.001, 4.853, 18.879], [8.397, 0.711, 23.788], [4.29, 9.459, 23.363], [6.953, 0.709, 22.263], [9.733, 5.168, 15.774], [8.672, 9.415, 19.812], [8.611, 6.093, 19.713], [4.908, 2.929, 19.051], [2.814, 2.46, 21.975], [2.817, 5.958, 21.974], [6.068, 7.867, 18.221], [5.587, 0.71, 23.735], [1.703, 0.708, 22.259], [8.726, 0.857, 17.195], [2.962, 1.573, 17.252], [8.065, 9.459, 21.98], [1.705, 7.709, 22.26], [10.282, 10.364, 16.423], [8.396, 7.706, 23.788], [0.337, 7.71, 23.732], [6.952, 4.209, 22.26], [7.638, 4.275, 20.152], [6.006, 0.974, 15.107], [5.738, 0.884, 18.948], [9.516, 6.051, 13.947], [4.052, 0.832, 19.969], [8.052, 1.341, 15.252], [1.019, 5.55, 13.661], [2.495, 5.882, 19.32], [9.868, 1.14, 13.965], [5.354, 5.216, 12.474], [5.454, 4.087, 16.676], [3.323, 6.976, 16.297], [3.525, 5.938, 13.012], [0.12, 8.125, 16.942], [5.413, 7.984, 16.283], [2.447, 3.705, 12.766], [6.236, 9.649, 14.248], [3.463, 5.331, 15.237], [2.022, 9.381, 17.843], [9.515, 0.56, 19.139], [9.397, 2.712, 19.767], [0.986, 8.672, 13.422], [4.134, 7.715, 14.189], [9.95, 7.332, 12.208]]}, "structure_after_r2SCAN": {"cell_angstrom": [10.5, 10.5, 29.0], "elements": "Si O Si O O Si Si O Si O O O O Si O Si O O O O Si O Si O O Si Si Si O O O O Si O O Si O O O Si O O O Si O Si O O O O O O O Si Si O O O O O O O Si Si Si O Si O O Si O O O Hf O O O Hf Hf O Hf O O O O O O O O O O Hf O O O Hf O O O Hf O O O O O Hf O O O Hf O Hf O Hf Hf O Hf O O O O O Hf Hf O Hf Hf O O O Hf O Hf Hf O O Hf O O O Hf O Hf Hf Zr O O O Dy Dy O O Zr Dy Dy O O O O O O Dy Dy O O", "tags": "000011000110111111111010000111101010110101001101010011001110000000001100122111212212122122211111112122112221221221221211122211112212211221222111111111111111111111111", "positions_angstrom": [[4.75, 7.036, 8.558], [2.42, 5.132, 5.812], [0.911, 1.338, 6.077], [9.968, 1.146, 5.308], [8.002, 0.836, 11.974], [7.412, 5.729, 9.22], [4.015, 5.354, 6.19], [6.361, 6.863, 8.768], [9.177, 10.267, 5.741], [10.271, 8.309, 9.655], [5.282, 1.082, 11.788], [8.077, 5.046, 7.911], [10.023, 2.886, 13.146], [4.02, 0.71, 10.803], [6.685, 4.74, 10.247], [4.871, 8.679, 14.529], [0.772, 3.576, 10.267], [9.814, 7.839, 14.669], [4.503, 0.736, 9.263], [2.224, 8.672, 9.26], [1.633, 4.655, 9.321], [4.184, 5.686, 7.799], [3.039, 8.334, 10.617], [8.884, 2.545, 8.023], [4.571, 6.675, 5.402], [6.017, 2.934, 6.165], [1.333, 4.062, 6.406], [6.759, 1.677, 11.357], [2.189, 7.587, 11.746], [8.218, 9.072, 10.76], [3.552, 9.739, 11.238], [9.097, 10.41, 7.381], [2.136, 3.196, 11.124], [2.568, 8.235, 5.421], [3.998, 2.138, 14.576], [8.727, 3.839, 7.05], [3.936, 10.004, 14.875], [6.91, 1.429, 9.756], [7.56, 3.459, 5.96], [9.178, 7.749, 10.704], [10.188, 4.301, 6.413], [6.862, 3.071, 12.092], [1.618, 2.688, 5.571], [0.97, 7.788, 8.774], [1.194, 6.177, 9.044], [9.059, 10.424, 11.092], [4.386, 8.223, 7.498], [2.794, 1.754, 10.925], [6.209, 0.022, 7.417], [9.649, 0.728, 9.814], [0.701, 8.116, 7.239], [10.209, 9.089, 5.221], [10.192, 10.205, 12.205], [0.729, 3.781, 13.63], [6.171, 10.5, 5.787], [0.667, 1.459, 7.677], [8.588, 6.442, 10.026], [2.922, 4.492, 10.378], [4.198, 7.33, 10.054], [5.818, 1.536, 5.326], [7.659, 10.104, 5.211], [1.819, 3.884, 7.927], [4.148, 8.184, 5.875], [5.887, 1.155, 8.527], [1.2, 8.951, 5.935], [4.926, 4.071, 5.773], [9.696, 1.158, 8.267], [5.078, 9.391, 5.286], [7.639, 5.535, 12.702], [6.55, 4.67, 11.893], [1.77, 10.483, 5.947], [5.759, 2.565, 7.736], [6.621, 7.916, 19.799], [3.58, 2.633, 22.994], [-0.42, 9.637, 21.406], [3.879, 6.668, 17.951], [4.21, 9.52, 18.331], [3.193, 3.393, 15.878], [6.246, 7.883, 21.892], [1.18, 6.482, 17.071], [3.583, 6.132, 22.993], [2.437, 0.884, 23.416], [9.437, 2.618, 17.163], [4.879, 7.882, 23.364], [5.73, 0.744, 16.56], [-0.418, 6.135, 21.406], [4.831, 9.636, 21.408], [1.112, 3.412, 15.165], [-0.373, 4.383, 23.361], [7.356, 2.633, 21.603], [7.359, 6.134, 21.601], [2.266, 10.514, 15.873], [9.111, 7.946, 18.8], [1.881, 8.426, 15.384], [1.937, 3.95, 17.53], [2.315, 2.565, 19.139], [6.43, 0.607, 19.805], [6.852, 2.564, 17.95], [7.687, 4.384, 23.414], [-0.075, 4.282, 16.848], [4.828, 2.635, 21.407], [2.439, 7.884, 23.415], [1.301, 4.176, 19.873], [7.1, 9.47, 17.716], [-0.423, 2.632, 21.403], [8.832, 2.632, 22.991], [2.436, 4.384, 23.419], [6.724, 6.2, 17.876], [4.878, 4.382, 23.364], [8.835, 9.633, 22.994], [1.101, 0.975, 19.706], [8.831, 6.132, 22.991], [-0.37, 0.885, 23.363], [5.826, 4.264, 18.018], [0.995, 4.384, 21.89], [2.109, 9.634, 21.604], [2.34, 9.82, 19.309], [4.831, 6.133, 21.406], [1.071, 0.262, 14.398], [1.541, 8.013, 19.789], [9.4, 4.943, 18.567], [7.689, 0.886, 23.418], [3.582, 9.634, 22.993], [6.245, 0.884, 21.893], [9.308, 5.174, 15.507], [8.045, 9.576, 19.516], [8.082, 6.237, 19.386], [4.321, 3.184, 18.779], [2.106, 2.634, 21.605], [2.109, 6.133, 21.604], [5.562, 8.031, 17.96], [4.879, 0.885, 23.365], [0.995, 0.883, 21.889], [7.939, 0.905, 16.862], [2.87, 1.584, 17.094], [7.357, 9.634, 21.61], [0.997, 7.884, 21.89], [9.323, 10.32, 16.01], [7.688, 7.881, 23.418], [-0.371, 7.885, 23.362], [6.244, 4.384, 21.89], [7.018, 4.453, 19.806], [5.576, 0.932, 14.625], [5.071, 1.113, 18.491], [9.231, 6.138, 13.783], [3.519, 0.976, 19.729], [7.507, 1.505, 14.882], [0.58, 5.38, 13.335], [2.055, 6.054, 19.053], [9.488, 0.991, 13.987], [5.064, 4.987, 12.339], [4.917, 4.245, 16.311], [3.019, 6.879, 16.025], [3.211, 5.781, 12.745], [-0.203, 8.359, 16.771], [5.063, 7.929, 15.987], [2.113, 3.531, 12.697], [6.123, 9.502, 13.96], [2.937, 5.28, 14.903], [1.41, 9.721, 17.532], [8.842, 0.695, 18.795], [8.696, 2.846, 19.381], [0.858, 8.683, 13.324], [3.976, 7.549, 13.82], [9.818, 7.421, 12.122]]}, "notes_on_the_results": {"known_limit": "Where our DFT code holds a lanthanide's 4f shell in the core, it uses pslibrary's PAW files with an added f projector. That projector was set by agreement with VASP, so a repeat in VASP isn't wholly independent. "}, "run_times": ["melt and quench of 2 cells with the learned potential PET-MAD, 64 runs (165 atoms): 3,005 to 5,240 s each on 4 vCPUs (AMD EPYC).", "r²SCAN relaxation in our DFT code, 128 runs (165 atoms): 149 to 958 s each on 16 vCPUs (AMD EPYC, Intel Xeon).", "HSE06 single point in our DFT code, 4 runs (165 atoms): 611 to 1,019 s each on 16 vCPUs (AMD EPYC, Intel Xeon)."]}